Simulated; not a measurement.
{"formula": "MgHf2O5", "space_group": "Cmcm", "property": "Seebeck coefficient against doping and temperature", "of": {"carriers": "holes"}, "method": {"name": "Boltzmann equation at a constant relaxation time, on HSE06's bands with spin–orbit coupling, as our own script fitted them to its levels and r²SCAN's", "program": "The DFT code and BoltzTraP2 26.3.1", "known_error": "In our only tests with gaps over 1 eV in r²SCAN, on three oxides and TiCoSb, whose gaps reach 2.2 eV, it fell short of all 14 measured coefficients, typically by a third. Our checks add no k-points between the lines that a note describes, so a value can occasionally be off by several times what they show, above all where many bands cross near an edge, as in a supercell."}, "notes": ["Each mass is that of one parabolic band with as many holes and the same conductivity or Seebeck coefficient.", "While one sign of carrier conducts, the coefficient depends on how the relaxation time changes with energy, and not on its length. The second set of values has scattering in proportion to the density of states, which in doped crystals missed measurements by more, nearly always falling short, and sometimes had the wrong sign.", "Doping only moves the Fermi level in the static crystal's bands, which is crude at 10²¹ per cm³. Phonon drag and polarons are left out, and whether the crystal can be so doped or so heated isn't calculated.", "The remaining notes are on the crystal's structure and ground state.", "The gap in r²SCAN is typically 20 to 30% too narrow, by our tests."], "caution": "Some of these results are doubtful; see the notes after them.", "structure": {"cell": {"a": 3.953, "b": 10.297, "c": 10.407}, "sites": [["Mg", "4c", 0, 0.1854, 0.25], ["Hf", "8f", 0, 0.1369, 0.5684], ["O", "4c", 0, 0.7717, 0.25], ["O", "8f", 0, 0.0491, 0.1136], ["O", "8f", 0, 0.3063, 0.0672]], "relaxed_in": "r²SCAN", "starting_structure": "a guess, made by putting other elements into another crystal's structure, and relaxing or resizing it with learned potentials"}, "values": {"net_doping_per_cm3": [1e+18, 1e+19, 1e+20, 1e+21], "seebeck_coefficient_microvolt_per_K": {"300 K": [619, 421, 230, 77], "600 K": [715, 517, 321, 144], "900 K": [778, 580, 383, 196]}, "seebeck_coefficient_with_scattering_by_density_of_states_microvolt_per_K": {"300 K": [564, 367, 178, 29], "600 K": [651, 452, 256, 74], "900 K": [707, 508, 311, 120]}, "seebeck_coefficient_by_axis_microvolt_per_K": {"a": {"300 K": [633, 435, 244, 91], "600 K": [775, 577, 383, 225], "900 K": [879, 681, 484, 302]}, "b": {"300 K": [615, 418, 226, 66], "600 K": [707, 509, 313, 137], "900 K": [792, 594, 397, 220]}, "c": {"300 K": [619, 421, 230, 78], "600 K": [712, 514, 318, 139], "900 K": [768, 570, 373, 184]}}, "conductivity_over_relaxation_time_1e18_per_ohm_m_s": {"300 K": [0.023, 0.23, 2.2, 18], "600 K": [0.017, 0.17, 1.7, 14], "900 K": [0.012, 0.12, 1.2, 10]}, "conductivity_over_relaxation_time_by_axis_1e18_per_ohm_m_s": {"a": {"300 K": [0.0025, 0.025, 0.25, 2.3], "600 K": [0.0024, 0.024, 0.24, 2.3], "900 K": [0.0025, 0.025, 0.25, 2.6]}, "b": {"300 K": [0.0058, 0.058, 0.56, 4.3], "600 K": [0.0042, 0.042, 0.41, 3.2], "900 K": [0.003, 0.03, 0.29, 2.5]}, "c": {"300 K": [0.059, 0.59, 5.8, 47], "600 K": [0.045, 0.45, 4.4, 36], "900 K": [0.031, 0.31, 3.0, 26]}}, "fermi_level_below_the_valence_band_top_eV": {"300 K": [-0.12, -0.06, 0.0, 0.11], "600 K": [-0.31, -0.19, -0.07, 0.08], "900 K": [-0.53, -0.35, -0.17, 0.02]}, "conductivity_mass_in_electron_masses": {"300 K": [1.2, 1.2, 1.3, 1.6], "600 K": [1.6, 1.6, 1.7, 2.0], "900 K": [2.3, 2.3, 2.4, 2.7]}, "seebeck_mass_in_electron_masses": {"300 K": [2.6, 2.6, 2.7, 2.7], "600 K": [2.8, 2.8, 2.8, 2.9], "900 K": [3.0, 3.0, 3.0, 3.1]}, "highest_power_factor_over_relaxation_time_1e10_W_per_m_K2_s": {"300 K": 14, "600 K": 29, "900 K": 40}, "doping_at_that_power_factor_per_cm3": {"300 K": 3e+20, "600 K": 7e+20, "900 K": 1e+21}, "seebeck_coefficient_at_that_power_factor_microvolt_per_K": {"300 K": 147, "600 K": 164, "900 K": 196}, "gap_of_these_bands_eV": 6.44}, "ground_state": {"method": "r²SCAN", "program": "dft", "energy_above_hull_meV_per_atom": 42, "magnetic_order": "none"}, "notes_on_the_results": {"notes": ["The bands are r²SCAN's, corrected by a fit to HSE06's own levels at 53 k-points. Near the edges the fit misses a point that is left out of it by about 8 meV, on average.", "The bands have a gap of 6.44 eV, against a gap of 5.41 eV in r²SCAN with spin–orbit coupling.", "Within 0.3 eV of their top, the valence bands have maxima at Γ (one valley), at the zone-boundary point k = (0.5, 0.5, 0.5) (one valley, 0.26 eV lower) and at a point near k = (0.08, 1, 0) (2 valleys, 0.29 eV lower). Here k is in the reciprocal axes of the conventional cell. Valleys with a barrier of under 15 meV between them count as one. Where two bands cross, the interpolation can make the crossing look like a valley.", "The sums count the calculated bands' states within 1.2 eV of the band edges, with BoltzTraP2's limit on the Fermi function's argument (fd._FD_XMAX) set to 60. For the second set, our script finds the mean squared velocity at each energy in bins of 0.005 meV, on up to eight randomly shifted k-meshes.", "BoltzTraP2 interpolated the bands from 619 k-points that symmetry leaves distinct, and misses further points near the edges by about 1 meV. The crystal's lattice planes lie up to 10.4 Å apart, so each k-point near a band edge was put on a line of 12 across the zone, at right angles to those planes. As a check, the sums were repeated with lines of half as many, and with a Fourier series that is smoother from one line to the next, each time with other random shifts. That changes the given tables of Seebeck coefficients and conductivities by 4% or less, with a coefficient's size taken as at least 86 μV/K and at most 500.", "The values without an axis are for grains of all orientations side by side. It can conduct under 5% as well along a as it does at best, so the coefficient there is of little use.", "The highest power factor is sought among the dopings of 10¹⁷ to 10²¹ per cm³ that give the coefficient the carriers' own sign, and leave the Fermi level within 0.5 eV of the gap. At 900 K it is still rising at one of those limits."]}, "run_times": {"this_property": ["r²SCAN+SOC single point with band energies, 11 runs (16 atoms, 48 k-points): from 23 s (bands at 40 k-points) to 91 s (bands at 79 k-points) on 16 vCPUs, summing to 9.8 min.", "Gaussian-process model of a hybrid's correction to the bands, 4 runs: 2 to 3 s each on 4 vCPUs (Intel Xeon), summing to 9 s.", "HSE06+SOC single point with band energies, 6 runs (16 atoms, 24 k-points, light settings): from 81 s (bands at 6 k-points) to 1.8 min (bands at 9 k-points) on 32 vCPUs (AMD EPYC), summing to 9.6 min.", "BoltzTraP2, band interpolation and Boltzmann transport, 3 runs (16 atoms, 16 bands): from 37 s to 45 s (both of those: 619 irreducible k-points) on 4 vCPUs (AMD EPYC), summing to 2.0 min.", "BoltzTraP2, band interpolation and search for valleys (16 atoms, 16 bands, 228 irreducible k-points): 4 s on 4 vCPUs (AMD EPYC).", "Together these used 7.9 vCPU-hours."]}}